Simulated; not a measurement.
{"formula": "CdCl2", "space_group": "R-3m", "property": "the gap's shift by zero-point motion and by warming, and its slope", "method": {"name": "the gap with temperature, starting from the crystal as relaxed in r²SCAN+rVV10", "program": "VASP 6.6.1; our DFT code; the learned potential PET-OMAD; the learned potential PET-MAD", "settings": {"functional": "r2SCAN"}, "run_in": "r²SCAN", "in_general": "Second-order perturbation theory (Allen, Heine and Cardona, non-adiabatic) shifts the ground state's band edges by PBEsol's or r²SCAN's harmonic phonons, corrected for long polar waves. Thermal expansion comes from a learned potential, which relaxes the crystal itself, and its effect from the ground state's method. Anharmonicity, spin–orbit coupling and excitons are omitted. PBE's zero-point shifts mostly lie within 25% of measured ones (Miglio and others, 2020), and slopes are usually too gentle. A run that names no functional takes r²SCAN where the tool allows that for the crystal, and otherwise PBEsol. In our tests on 15 crystals, r²SCAN's zero-point shifts were 40% over measured ones at the median. PBEsol's shifts are ABINIT's or Quantum ESPRESSO 7.5's, with our own pseudopotentials. r²SCAN's are VASP's, from displaced supercells. Our scripts join the sums and work out α, the expansion, supercells' force constants and, outside ABINIT, the longest waves."}, "structure": {"cell": {"a": 3.833, "c": 17.451}, "sites": [["Cd", "3a", 0, 0, 0], ["Cl", "6c", 0, 0, 0.2511]], "relaxed_in": "r²SCAN+rVV10", "starting_structure": "a measured one from the Crystallography Open Database"}, "values": {"zero-point_shift_of_the_gap_with_r²SCAN's_phonons_in_meV": null, "shift_of_the_gap_at_300_K_from_the_static_crystal's_with_r²SCAN's_phonons_in_meV": null, "change_of_the_gap_with_temperature_near_300_K_with_r²SCAN's_phonons_in_meV/K": null, "change_of_the_gap_with_temperature_near_300_K_at_a_fixed_lattice_with_r²SCAN's_phonons_in_meV/K": -1.21, "zero-point_shift_of_the_gap_at_a_fixed_lattice_with_r²SCAN's_phonons_in_meV": -240, "shift_of_the_gap_at_300_K_at_a_fixed_lattice_with_r²SCAN's_phonons_in_meV": -491, "band_gap_at_300_K_with_r²SCAN's_phonons_in_eV": null, "Fröhlich_coupling_α_of_the_more_strongly_coupled_carrier_with_r²SCAN's_phonons": 4.9}, "notes_on_the_results": {"notes": ["The gap with temperature, by the non-adiabatic theory of Allen, Heine and Cardona in VASP, with r²SCAN's electrons and harmonic phonons in the ground state's own cell. Between the ground state's band edges this calculation has a gap of 4.15 eV.", "At a fixed lattice, zero-point motion moves the valence edge (at the zone-boundary point k = (0, 0.5, 1)) by +150 meV and the conduction edge (at Γ) by −90, and so the gap by −240. At 300 K these are +282, −210 and −491 meV.", "For comparison, the long-range field of polar phonons alone would bind a hole by 138 meV (α = 4.9, with ⟨√m⟩² = 2.3 electron masses), and an electron by 55 meV (α = 2, with ⟨√m⟩² = 0.38 electron masses). That is Fröhlich's αħω, with ε∞ = 3.3, ε₀ = 6.4 and a mean polar phonon of 28 meV. The Born charges and ε∞ are by perturbation theory in our DFT code, with r²SCAN.", "The phonons' mean energy is 18 meV. The atoms' root mean square displacements along one axis at 0 and 300 K are, in pm: Cl 5.9 and 13.6; Cd 4.8 and 14.4.", "The crystal distorts, or has imaginary modes at rest or under a slight strain, in the learned potential PET-OMAD, which relaxes the structure in place of DFT. The thermal expansion is by the quasi-harmonic approximation to first order, in the learned potential PET-MAD, on a structure that the potential relaxed and DFT didn't. Put on the ground state's own cell, it changes the volume by +0.72% at 0 K and +2.86% at 300 K, by which temperature it has changed a by +0.64% and c by +1.56%. In r²SCAN+rVV10 that moves the gap by −8 and −1 meV, with a slope of 0.000 meV/K near 300 K. That expansion may be far off, as the learned potential that gives it has no dispersion, which layers, chains and molecules need.", "At a fixed lattice, the gap changes by −1.210 meV/K near 300 K. With the expansion's −8 and −1 meV, its shifts at 0 and 300 K would be −249 and −492 meV, with a slope of −1.211 meV/K, but those totals count as no value.", "The phonons were calculated in one supercell, of 144 atoms and with one wave vector for its electrons, and interpolated to a mesh of 32×32×32, with a correction for longer polar waves. Halving that mesh moves the shifts at 0 and 300 K by 8 and 3 meV, and the slope by 0.06 meV/K. The sum's broadening, of 20 meV, makes the polar phonons' part of the slope a tenth or two too steep. A few long sound waves come out imaginary or next to zero from the interpolation, and the imaginary ones are left out.", "In a first supercell, of 81 atoms, a phonon branch came out imaginary or nearly so between the calculated wave vectors, so the run was repeated in one of 144 atoms, whose result this is. The first supercell's shifts at a fixed lattice, at 0 and 300 K, were −239 and −508 meV, with a slope of −1.269 meV/K."]}, "run_times": {"this_calculation": ["Our DFT code, r²SCAN single point (3 atoms, 196 k-points): 2 s on 4 vCPUs (AMD EPYC).", "Our DFT code, r²SCAN DFPT permittivity and Born charges with their ground state (3 atoms, 196 k-points, 256-point k-mesh for the field's response in a reduced basis): 68 s on 4 vCPUs (AMD EPYC).", "The learned potential PET-OMAD, relaxation, and quasi-harmonic phonons in supercells (3-atom unit cell): 24 s on 4 vCPUs (Intel Xeon).", "The learned potential PET-MAD, relaxation, and quasi-harmonic phonons in supercells (3-atom unit cell): 34 s on 4 vCPUs (Intel Xeon).", "Our DFT code, r²SCAN+rVV10 single point, 4 runs (3 atoms, 500 k-points): 3 s each on 4 vCPUs (AMD EPYC), summing to 12 s.", "Our DFT code, r²SCAN+rVV10 single point with band energies, 7 runs (3 atoms): from 2 s (196 k-points, bands at 14 k-points) to 5 s (196 k-points, bands at 35 k-points) on 4 vCPUs, summing to 22 s."]}}